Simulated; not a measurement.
{"series": "Ce on Pb's site in different crystals", "what_changes": "the host, in order of its band gap", "about": "These values are gathered from the members' own records, and the series may have further members that aren't given here. A pair of members is compared in the methods that have both. The methods disagree on it if two put it in opposite orders, each by more than any stated margin, and it's otherwise too close to tell if one is within that margin. Signs are counted likewise. A percentage is null where the mean size is within the margin. Agreement between methods doesn't show that they're right.", "quantities": [{"quantity": "formation energy from the elements at 0 K, with the Fermi level in mid-gap, in eV", "methods_and_checks": ["The guest comes from its element at 0 K, and any atom that it replaces returns to its own, so no compound limits their chemical potentials. The Fermi level is in the middle of HSE06's gap, and each method has its own lowest charge there. The elements have r²SCAN's structures and magnetic orders in each method, but for weak moments and moves worth under 0.05 eV, and any change that r²SCAN found in a larger supercell is added in each. Unless it's noted otherwise, the r²SCAN and rev-vdW-DF2 values are VASP's, shifted by our DFT code's difference from it on single points in r²SCAN. The HSE06 value comes from the same code and supercells as its levels, with no dispersion forces. The rev-vdW-DF2 value comes from single points in VASP on r²SCAN's structures and spins, at each charge within 0.5 eV of the lowest in r²SCAN. HSE06's and rev-vdW-DF2's formation energies haven't been checked against measurements."], "members": [{"member": "PbSe (Fm-3m)", "r²SCAN+rVV10": -3.81, "rev-vdW-DF2": -3.07}, {"member": "PbS (Fm-3m)", "r²SCAN+rVV10": -4.22, "rev-vdW-DF2": -3.5}, {"member": "PbTiO3 (P4mm)", "r²SCAN": -6.0, "rev-vdW-DF2": -5.29}, {"member": "Pb2ZrTiO6 (R3m)", "note": "HSE06's value rests on elemental Ce, and a hybrid is poorly suited to a metal with partly filled d bands.", "r²SCAN": -5.86, "HSE06": -6.79, "rev-vdW-DF2": -5.26}, {"member": "PbZrO3 (Pbam)", "note": "The charge in mid-gap is +1 in r²SCAN, +2 in rev-vdW-DF2. The host is probably unstable at 0 K.", "r²SCAN": -5.93, "rev-vdW-DF2": -5.21}], "agreement": {"margin": 0.1, "all methods": {"on_each_member's_sign": {"agree": 5, "disagree": 0}, "on_each_pair's_order": {"agree": 1, "disagree": 0, "too_close_to_tell": 3}}, "r²SCAN against rev-vdW-DF2": {"on_each_member's_sign": {"agree": 3, "disagree": 0}, "on_each_pair's_order": {"agree": 0, "disagree": 0, "too_close_to_tell": 3}, "mean_difference": -0.677, "mean_absolute_difference_as_percent_of_the_mean_size": 12.9, "mean_absolute_difference_in_changes_between_members_as_percent_of_their_mean_size": null}, "r²SCAN+rVV10 against rev-vdW-DF2": {"on_each_member's_sign": {"agree": 2, "disagree": 0}, "on_each_pair's_order": {"agree": 1, "disagree": 0}, "mean_difference": -0.73, "mean_absolute_difference_as_percent_of_the_mean_size": 22.2, "mean_absolute_difference_in_changes_between_members_as_percent_of_their_mean_size": 4.7}}}]}